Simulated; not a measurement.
{"formula": "Sc6CuSn2", "space_group": "P-62m", "property": "Mössbauer parameters", "of": {"nucleus": "119Sn"}, "method": {"name": "r²SCAN", "program": "dft", "known_error": "In our tests its isomer shifts missed 27 measured ones by 0.12 mm/s on average, and its splittings were typically a quarter off, and too large for tin(II)."}, "notes": ["The parameters are for atoms at rest. Velocities are for the γ ray of 23.87 keV. The splitting has the sign of eQVzz, for the excited level's tabulated quadrupole moment Q of −132 mb (Stone, IAEA, INDC(NDS)-0833, 2021).", "The hyperfine field rests on the calculated magnetic order, leaves out its orbital and dipolar parts, and isn't given as a value. At Sb in Pd₂MnSb it was 15% too large (Phys. Rev. C 13, OSTI 7362589).", "The isomer shift is against CaSnO₃ or SnO₂, from the density at the nucleus by a straight line that is fitted to the measured shifts of 27 sites. How well it ranks similar crystals hasn't been tested.", "Spin–orbit coupling is left out, which can move the gradients at and beside Sn. In our tests it moved some heavy elements' by next to nothing, and Bi's in Bi₂Se₃ by over half.", "The gradients are those of the magnetic state, whose order, uneven filling of the orbitals or slight distortion can give a site a gradient or an asymmetry that the structure's symmetry forbids.", "The remaining notes are on the crystal's structure and ground state.", "r²SCAN can give a metal moments that are too large, or that the real one lacks, and can choose the wrong order."], "structure": {"cell": {"a": 7.863, "c": 3.772}, "sites": [["Sc", "3f", 0.4, 0, 0], ["Sc", "3g", 0.7571, 0, 0.5], ["Cu", "1a", 0, 0, 0], ["Sn", "2d", "1/3", "2/3", 0.5]], "relaxed_in": "r²SCAN", "starting_structure": "a calculated one from the Alexandria database"}, "values": {"sites": {"Sn": {"isomer_shift_mm_per_s": 1.79, "quadrupole_splitting_mm_per_s": -0.96, "Vzz_1e21_V_per_m2": 11.6, "asymmetry": 0, "Vzz_axis": "along c", "contact_hyperfine_field_T": null}}}, "ground_state": {"method": "r²SCAN", "program": "dft", "energy_above_hull_meV_per_atom": 27, "magnetic_order": "ferromagnetic"}, "notes_on_the_results": {"notes": ["At Sn the calculation gives a contact hyperfine field of −9.6 T, counted as positive along the crystal's net spin moment.", "By Löwdin's projections, Sn's valence shell holds 1.45 s and 3.54 p electrons, of which the p orbital along the axis of Vzz holds 1.06 electrons, and the two across it 1.24 each on average. These counts move charge from anions to cations, so they compare only between sites with like neighbours, and to about 0.03 electron. In our tests an imbalance of under 0.2 electron followed the gradient poorly. In a few test crystals an s electron was worth about +3.6 mm/s of shift, and a p electron −0.4."]}, "run_times": {"this_property": ["r²SCAN single point with electric field gradients, 2 runs (9 atoms, spin-polarised): 42 s (1,088 k-points) and 82 s (2,662 k-points) on 16 vCPUs (AMD EPYC).", "r²SCAN single point (9 atoms, 624 k-points, spin-polarised): 3.1 min on 4 vCPUs (AMD EPYC).", "Together these used 46 vCPU-minutes."]}}